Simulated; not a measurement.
{"formula": "Ta3Mn3N", "space_group": "I4_1md", "property": "Bader charges", "method": {"name": "r²SCAN, with Bader's analysis of the density", "program": "our DFT code", "known_error": "In our tests on over 100 crystals, our DFT code's and VASP's mean charges of an element differed by 0.01 e in the median, and by about 0.3 e at most, in perchlorates, where our DFT code's match a calculation with all the electrons."}, "notes": ["Sites are numbered by element in the order of the structure's list, and are given only where an element's atoms differ by 0.05 e or more.", "A Bader charge is not an oxidation state: in a salt it's usually smaller, and in an alloy it also counts how the atoms share the space.", "Our own script averages the atoms' charges, and gives any maximum of the density on a bond between two like atoms of a non-metal or metalloid to those atoms.", "Electrons between the atoms, as in an electride, count as an atom's unless the density has a maximum there.", "The values leave out spin–orbit coupling.", "The remaining notes are on the crystal's structure and ground state.", "r²SCAN can give a metal moments that are too large, or that the real one lacks, and can choose the wrong order.", "r²SCAN's large moments on Mn made several metals' volumes over 5% too large in our tests."], "caution": "The crystal's structure or ground state is in some doubt; see the notes after the results.", "structure": {"cell": {"a": 8.16, "c": 11.522}, "sites": [["Ta", "4a", 0, 0, 0], ["Ta", "4a", 0, 0, 0.3806], ["Ta", "16c", 0.1865, 0.1898, 0.1803], ["Mn", "8b", 0, 0.1686, 0.5961], ["Mn", "8b", 0, 0.2385, 0.813], ["Mn", "8b", 0, 0.3405, 0.0068], ["N", "8b", 0, 0.247, 0.3077]], "relaxed_in": "r²SCAN", "starting_structure": "a calculated one from the Materials Cloud three-dimensional crystals database, as copied in the data set Massive Atomic Diversity"}, "values": {"mean_charges_e": {"Ta": 0.91, "Mn": -0.28, "N": -1.88}, "charges_of_unlike_sites_e": {"Ta1": 0.83, "Ta2": 0.95, "Ta3": 0.92, "Mn1": -0.38, "Mn2": -0.15, "Mn3": -0.31}, "mean_basin_volumes_Å3": {"Ta": 15.3, "Mn": 13.4, "N": 9.9}}, "ground_state": {"method": "r²SCAN", "program": "our DFT code", "energy_above_hull_meV_per_atom": 0, "magnetic_order": "ferrimagnetic", "kind_of_order_is_decided_in_this_method": false}, "notes_on_the_results": {"notes": ["The remaining notes are on the crystal's structure and ground state.", "The crystal's relaxation began in space group Fd-3m with 28 atoms in the primitive cell, and didn't keep that symmetry.", "The magnetic order is undecided, since the runs disagree on how the lowest states rank."]}, "run_times": {"this_property": ["Our DFT code, r²SCAN single point with Bader charges (28 atoms, 6×6×6 k-mesh, spin-polarised): 2.7 min on 16 vCPUs (AMD EPYC)."]}}